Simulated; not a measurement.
{"formula": "BaPt2Sb2", "space_group": "C2/m", "property": "Bader charges", "method": {"name": "r²SCAN, with Bader's analysis of the density", "program": "our DFT code", "known_error": "In our tests on over 100 crystals, our DFT code's and VASP's mean charges of an element differed by 0.01 e in the median, and by about 0.3 e at most, in perchlorates, where our DFT code's match a calculation with all the electrons."}, "notes": ["Sites are numbered by element in the order of the structure's list, and are given only where an element's atoms differ by 0.05 e or more.", "A Bader charge is not an oxidation state: in a salt it's usually smaller, and in an alloy it also counts how the atoms share the space.", "Our own script averages the atoms' charges, and gives any maximum of the density on a bond between two like atoms of a non-metal or metalloid to those atoms.", "Electrons between the atoms, as in an electride, count as an atom's unless the density has a maximum there.", "The values leave out spin–orbit coupling."], "values": {"mean_charges_e": {"Ba": 1.32, "Pt": -0.97, "Sb": 0.31}, "charges_of_unlike_sites_e": {"Pt1": -0.86, "Pt2": -1.08}, "mean_basin_volumes_Å3": {"Ba": 25.2, "Pt": 25.1, "Sb": 23.2}}, "structure": {"cell": {"a": 6.792, "b": 6.809, "c": 10.544, "beta": 91.49}, "sites": [["Ba", "4i", 0.2452, 0, 0.2459], ["Pt", "4g", 0, 0.2126, 0], ["Pt", "4i", 0.2532, 0, 0.6198], ["Sb", "4h", 0, 0.2502, 0.5], ["Sb", "4i", 0.2769, 0, 0.8805]], "relaxed_in": "r²SCAN", "starting_structure": "a calculated one from the Open Quantum Materials Database"}, "ground_state": {"method": "r²SCAN", "program": "our DFT code", "energy_above_hull_meV_per_atom": 0, "magnetic_order": "none"}, "run_times": {"this_property": ["Our DFT code, r²SCAN single point with Bader charges (10 atoms, 384 k-points): 14 s on 16 vCPUs (AMD EPYC)."]}}